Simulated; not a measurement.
{"formula": "KIO3", "space_group": "R3c", "property": "Pockels effect", "method": {"name": "r²SCAN perturbation theory for χ⁽²⁾, the Raman tensors, the Born charges and the vibrations at Γ, in a clamped cell at 0 K and at low optical frequency", "program": "The DFT code, with our own scripts for combining those by Veithen, Gonze and Ghosez's formula", "known_error": "The error of these figures isn't known, since our tests against measurement counted no such run."}, "notes": ["The values leave out spin–orbit coupling.", "The remaining notes are on the crystal's structure and ground state.", "The gap in r²SCAN is typically 20 to 30% too narrow, by our tests.", "With spin–orbit coupling a gap in r²SCAN is usually too narrow, so it needn't be nearer the real one than the gap without."], "caution": "Some of these results are doubtful; see the notes after them.", "structure": {"cell": {"a": 6.295, "c": 15.536}, "sites": [["K", "6a", 0, 0, 0], ["I", "6a", 0, 0, 0.2496], ["O", "18b", 0.047, 0.4632, 0.4711]], "relaxed_in": "r²SCAN", "starting_structure": "a calculated one from the Materials Project"}, "values": {"largest_r_pm_per_V": null, "largest_n3r_pm_per_V": null, "largest_n3r_over_the_permittivity_along_the_field_pm_per_V": null}, "ground_state": {"method": "r²SCAN", "program": "dft", "energy_above_hull_meV_per_atom": 0, "magnetic_order": "none"}, "notes_on_the_results": {"notes": ["This run failed a check, so its figures are only in these notes, as calculated, and aren't given as values. The polar vibrations' springs are so weak, above all that of the one at 31 cm⁻¹, that an error of 0.06 eV/Å² in the force constants could change the result by more than a quarter. That vibration's kinetic energy is 85% O and 11% I.", "The electrons' response keeps r²SCAN's own gap, which is about 3.3 eV on its k-mesh, though a mesh can miss the band edges. The cell is clamped, as above its acoustic resonances, so the part that a piezoelectric strain adds is left out.", "r in pm/V, with its electrons' and its ions' parts in brackets, and x along a and z along c: r₅₁ = +11.2 (+2.93, +8.25), r₃₃ = +9.77 (+3.35, +6.42), r₂₂ = +8.54 (+1.54, +7.00), r₁₃ = +7.09 (+2.51, +4.58), and symmetry gives the rest.", "The largest coefficient for any polarisation of the light and direction of the field is 18.1 pm/V, for light polarised at θ = 54° from z and φ = −30° from x, and a field at θ = 64° from z and φ = −30° from x. The clamped permittivity along that field is 9.27.", "Of that coefficient, taken as positive, the electrons give +4.64 pm/V and the ions +13.4. The ions' largest parts come from the vibrations at 31 cm⁻¹ (+7.70 pm/V, with its kinetic energy 85% on O and 11% on I) and 717 cm⁻¹ (+3.85 pm/V, with 87% on O and 13% on I). With the force constants stiffer by an assumed error of 0.06 eV/Å², the largest r would be about 14.4 pm/V. With them as much softer, it could change far more.", "The electrons' refractive index n at low frequency is 1.859 for light polarised across c and 1.721 along it. A field E changes the refractive index n by −n³rE/2.", "The product n³r reaches 108 pm/V, for about the same light and field as r.", "The ratio of n³r to the clamped permittivity along the field reaches 11.6 pm/V, for about the same light and field as r."]}, "run_times": {"this_property": ["r²SCAN DFPT Raman tensors and χ⁽²⁾ with their ground state (10 atoms, 3×3×3 k-mesh, 5×5×5 k-mesh for the density and further k-points of its own for the field's response): 24 s on 16 vCPUs (AMD EPYC).", "r²SCAN DFPT Γ-point phonons, permittivity and Born charges with their ground state (10 atoms, 4×4×4 k-mesh, further k-points of its own for the field's response): 29 s on 16 vCPUs (AMD EPYC).", "Together these used 14 vCPU-minutes."]}}